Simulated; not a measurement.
{"kind": "a ferroelectric domain wall in a random alloy", "material": "Hf₀.₆₂₅Zr₀.₃₇₅O₂", "phase": "the polar orthorhombic phase (Pca2₁), with its long axis a, its polar and spacer layers of oxygen stacked along b, and its polar axis c. Its non-polar parent is taken as the cubic fluorite", "condition": "on its own relaxed lattice", "wall": "180° wall on (010), with the tetragonal pattern reversed and the polar layers in register, which is locally Pbca", "domains": "B is A under the operation (a,b,−c) about a cation's site of the cubic fluorite. The tetragonal pattern is the oxygen columns' alternating shift along a.", "route": "As the wall moves, each oxygen stays within its own tetrahedron of cations.", "method": "Plane-wave PAW DFT at 0 K, with no applied field and no zero-point energy, in the DFT code, whose builds are named with the runs below. The main method is r²SCAN+rVV10, on whose forces the structures were relaxed. The periodic cell has 168 sites and two walls, and is 35 Å long. It holds one random arrangement (number 1), with the guests spread evenly over the planes, and its lattice is the single domain's, relaxed in the host's shape. The wall's energy is the mean of four walls, from two cells in which the domains have changed places, so that the alloy's local preference for either domain cancels. One wall was then put at four places, 5.0 Å apart, which climbing elastic bands join. The learned potential PET-MAD proposed starts and steps. It relaxed 6 shaken copies of each single domain, 11 of each place of the wall and several starting paths for each band, and DFT tried the lowest. A copy of a single domain in which a row had reversed wasn't counted, though in a rich alloy one can be lower. The values in r²SCAN, PBEsol, LDA and HSE06 are single points on the main method's structures, stretched as each one's lattice of the pure host is, which tend to agree better than separate relaxations would. In a rich alloy the pure host's stretch leaves the other methods under stress. The DFT code's energies are on a shifted 2×2×1 k-mesh, at a cutoff of 540 eV (510 in HSE06). Its search for lower electronic states was on for each of those points, which were closed shells, without spin.", "numerical_checks": "One arrangement in a small cell is only a sample. Along one series of AlScN the wall's energy strayed from a smooth trend by up to about 20%. Barriers hold only for the cell that is named, since in AlN eight lone defects' effects on one changed by 100% of their mean size, on average, in a cell of twice the area.", "series": ["The 180° wall on (010), with the tetragonal pattern reversed and the polar layers in register, which is locally Pbca, moving so that each oxygen stays within its own tetrahedron of cations, in HfO₂ alloyed with Zr, in arrangement 1, changing the share of its Hf that is replaced", "The 180° wall on (010), with the tetragonal pattern reversed and the polar layers in register, which is locally Pbca, moving so that each oxygen stays within its own tetrahedron of cations, in HfO₂ with about 38% of its Hf replaced, in arrangement 1, changing the guests"], "lab_check": "No measured wall energy, barrier or binding energy was found for HfO₂ or ZrO₂, so these values are unchecked. Of the first twelve 180° walls calculated in Hf₀.₅Zr₀.₅O₂, the main method's lowest is the one that is locally Pbca, which is the one that has been imaged (PMC8814215). That is a weak test, since earlier calculations agree. A preprint's line scans find more La at two of HfO₂'s walls than in the domains (arXiv:2603.15041), and our mark, set beforehand, was that La paired with a vacancy binds by over 0.05 eV at more than half of the walls. It does so at four of the six that were calculated, one of them by only 0.07 eV, and the other two give no binding, since the vacancy hops. That too is weak, as it tests only a sign, and our rule for telling a hop was settled after those runs.", "wall_energy_mJ_per_m2": {"r²SCAN+rVV10": -34, "r²SCAN": -23, "PBEsol": -26, "LDA": -35, "HSE06": -14}, "mean_barrier_of_the_three_steps_in_both_directions_mJ_per_m2": {"r²SCAN+rVV10": 612, "r²SCAN": 588, "PBEsol": 550, "LDA": 576, "HSE06": 543}, "agreement": "The methods agree on the sign of the wall's energy, and span 60% of the largest value. The methods agree on the sign of the mean barrier to one step of the wall, and span 11% of the largest value.", "frame": "The wall lies in the xy plane, with the domain A above it and B below, and a step moves it upwards, so that B grows. From the non-polar parent, A's cations are shifted against its anions towards +x, and B's towards −x, and at a 90° wall both towards +z as well. A row is a line of atoms along x.", "steps": [{"band": 1, "cations_beside_the_oxygens_that_move": {"Zr": 3, "Hf": 5}, "barrier_upwards_and_downwards_eV": {"r²SCAN+rVV10": [2.069, 2.098], "r²SCAN": [2.008, 2.033], "PBEsol": [1.856, 1.879], "LDA": [1.911, 1.939], "HSE06": [1.839, 1.851]}}, {"band": 2, "cations_beside_the_oxygens_that_move": {"Zr": 3, "Hf": 5}, "barrier_upwards_and_downwards_eV": {"r²SCAN+rVV10": [2.022, 2.012], "r²SCAN": [1.951, 1.943], "PBEsol": [1.815, 1.807], "LDA": [1.87, 1.86], "HSE06": [1.803, 1.799]}}, {"band": 3, "cations_beside_the_oxygens_that_move": {"Hf": 5, "Zr": 3}, "barrier_upwards_and_downwards_eV": {"r²SCAN+rVV10": [1.98, 1.975], "r²SCAN": [1.915, 1.91], "PBEsol": [1.782, 1.778], "LDA": [1.83, 1.825], "HSE06": [1.779, 1.777]}}], "in_r²SCAN+rVV10": {"lattice_Å": {"a": 5.245, "b": 5.035, "c": 5.058}, "shift_between_the_domains_as_a_share_of_the_pure_host's": 0.996, "wall's_area_in_the_cell_Å2": 53.1, "pure_host's_wall_energy_mJ_per_m2": -39, "bonds_and_charges": {"about": "An ion's neighbours are the counter-ions within 1.27 times the mean of its three shortest bonds.", "in_a_single_domain": {"O": {"least_and_most_Bader_charge": [-1.37, -1.34]}, "Zr": {"ions_by_number_of_neighbours": {"7": 21}, "shortest_mean_longest_bond_Å": [2.03, 2.158, 2.258], "least_and_most_Bader_charge": [2.69, 2.7]}, "Hf": {"ions_by_number_of_neighbours": {"7": 35}, "shortest_mean_longest_bond_Å": [2.022, 2.145, 2.24], "least_and_most_Bader_charge": [2.73, 2.73]}}, "within_2.9_Å_of_the_walls": {"O": {"least_and_most_Bader_charge": [-1.37, -1.34]}, "Zr": {"ions_by_number_of_neighbours": {"7": 5}, "shortest_mean_longest_bond_Å": [2.031, 2.156, 2.227], "least_and_most_Bader_charge": [2.69, 2.69]}, "Hf": {"ions_by_number_of_neighbours": {"7": 11}, "shortest_mean_longest_bond_Å": [2.024, 2.143, 2.215], "least_and_most_Bader_charge": [2.73, 2.73]}}}}, "gap_on_the_k-mesh,_which_misses_Γ,_in_a_single_domain_and_with_the_walls_eV": {"r²SCAN+rVV10": [4.81, 4.73], "HSE06": [5.93, 5.84]}, "structure_in_r²SCAN+rVV10": {"about": "The atoms within 2.9 Å of the plane where the domains were joined, in Å.", "cell": [[5.058, 5.245, 0.0], [-5.058, 5.245, 0.0], [-0.015, 0.0, 35.173]], "atoms": ["O 1.900 0.671 -2.108", "O -0.624 7.193 -2.119", "O 1.938 3.287 -2.878", "O 4.476 4.571 -2.885", "O 1.901 5.915 -2.104", "O -0.634 1.944 -2.111", "O -3.135 3.283 -2.879", "O -0.594 4.573 -2.878", "Hf 0.032 0.176 -1.153", "Hf 2.567 2.441 -1.150", "Hf 0.029 5.429 -1.148", "Hf -2.502 2.443 -1.148", "O 1.289 1.364 0.224", "O -1.241 6.498 0.233", "O 1.261 3.879 -0.232", "O 3.789 3.991 -0.229", "O 1.285 6.619 0.233", "O -1.250 1.242 0.219", "O -3.803 3.873 -0.222", "O -1.279 4.000 -0.230", "Zr -0.016 2.798 1.156", "Hf -2.551 5.064 1.155", "Hf -0.015 8.052 1.156", "Hf 2.516 5.067 1.149", "O 0.607 1.954 2.895", "O -1.917 5.915 2.884", "O 0.649 4.583 2.113", "O 3.168 3.296 2.107", "O 0.622 7.207 2.887", "O -1.910 0.674 2.884", "O -4.431 4.583 2.115", "O -1.909 3.300 2.121"]}, "run_times": ["r²SCAN+rVV10 relaxation of the unit cell, with starts or steps proposed by the learned potential PET-MAD, and its Berry phases (12 atoms): 73 s on 8 vCPUs (AMD EPYC).", "r²SCAN+rVV10 relaxations and elastic bands of a clean wall in the DFT code, with starts or steps proposed by the learned potential PET-MAD and a rough term for long-range fields (84 atoms): 2,185 s on 16 vCPUs (AMD EPYC).", "r²SCAN+rVV10 single points, with a search for lower electronic states, 2 runs (84 to 168 atoms): 265 to 2,529 s each on 16 vCPUs (AMD EPYC, Intel Xeon).", "r²SCAN+rVV10 relaxations of the alloy's two single domains, in the DFT code, with starts or steps proposed by the learned potential PET-MAD (168 atoms): 564 s on 16 vCPUs (Intel Xeon).", "r²SCAN+rVV10 relaxations of the alloy with the wall at one place, in the DFT code, with starts or steps proposed by the learned potential PET-MAD, 5 runs (168 atoms): 171 to 520 s each on 16 vCPUs (AMD EPYC, AMD EPYC 9755, Intel Xeon).", "r²SCAN+rVV10 elastic bands of one step of the wall, in the DFT code, with starts or steps proposed by the learned potential PET-MAD, 3 runs (168 atoms): 3,435 to 7,435 s each on 16 vCPUs (Intel Xeon).", "r²SCAN relaxation of the unit cell, with starts or steps proposed by the learned potential PET-MAD, and its Berry phases (12 atoms): 61 s on 8 vCPUs (AMD EPYC).", "r²SCAN single points, with a search for lower electronic states (168 atoms): 3,024 s on 16 vCPUs (Intel Xeon).", "PBEsol relaxation of the unit cell, with starts or steps proposed by the learned potential PET-MAD, and its Berry phases (12 atoms): 63 s on 8 vCPUs (AMD EPYC).", "PBEsol single points, with a search for lower electronic states (168 atoms): 365 s on 16 vCPUs (AMD EPYC).", "LDA relaxation of the unit cell, with starts or steps proposed by the learned potential PET-MAD, and its Berry phases (12 atoms): 55 s on 8 vCPUs (AMD EPYC).", "LDA single points, with a search for lower electronic states (168 atoms): 373 s on 16 vCPUs (AMD EPYC).", "HSE06 relaxation of the unit cell, with starts or steps proposed by the learned potential PET-MAD (12 atoms): 63 s on 8 vCPUs (AMD EPYC).", "HSE06 single points, with a search for lower electronic states (168 atoms): 18,275 s on 16 vCPUs (Intel Xeon)."]}